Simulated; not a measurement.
{"formula": "ScMg2In3", "space_group": "P-1", "property": "electric field gradients and quadrupole couplings", "method": {"name": "r²SCAN", "program": "dft", "known_error": "In our tests on 74 crystals, 83 quadrupole couplings of various elements lay typically 10% from the measured ones, and within 25% four times in five, though small ones can be far off."}, "notes": ["The gradients are for atoms at rest. Vzz is the tensor's principal value of largest size. A coupling is the size of eQVzz/h, for the isotope's tabulated quadrupole moment Q (Stone, IAEA, INDC(NDS)-0833, 2021). A site's number counts its element's sites in the structure's order.", "Spin–orbit coupling is left out, which can move the gradients at and beside In. In our tests it moved some heavy elements' by next to nothing, and Bi's in Bi₂Se₃ by over half."], "caution": "Some of these results are doubtful; see the notes after them.", "values": {"sites": {"Sc": {"Vzz_1e21_V_per_m2": -0.94, "asymmetry": 0.88, "isotope": "45Sc", "quadrupole_coupling_size_MHz": 4.98, "highest_NQR_line_MHz": 0.978}, "Mg1": {"Vzz_1e21_V_per_m2": 0.09, "asymmetry": 0.96, "isotope": "25Mg", "quadrupole_coupling_size_MHz": 0.437, "highest_NQR_line_MHz": 0.116}, "Mg2": {"Vzz_1e21_V_per_m2": -0.69, "asymmetry": 0.51, "isotope": "25Mg", "quadrupole_coupling_size_MHz": 3.3, "highest_NQR_line_MHz": 0.946}, "In1": {"Vzz_1e21_V_per_m2": 6.64, "asymmetry": 0.81, "Vzz_axis": "at 42° to its shortest bond (to In)", "isotope": "115In", "quadrupole_coupling_size_MHz": 124, "highest_NQR_line_MHz": 19.5}, "In2": {"Vzz_1e21_V_per_m2": 7.4, "asymmetry": 0.42, "Vzz_axis": "at 75° to its shortest bond (to Mg)", "isotope": "115In", "quadrupole_coupling_size_MHz": 138, "highest_NQR_line_MHz": 22.7}, "In3": {"Vzz_1e21_V_per_m2": 13.5, "asymmetry": 0.7, "Vzz_axis": "at 80° to its shortest bond (to In)", "isotope": "115In", "quadrupole_coupling_size_MHz": 252, "highest_NQR_line_MHz": 40.3}}}, "structure": {"cell": {"a": 6.002, "b": 6.291, "c": 7.745, "alpha": 91.44, "beta": 104.75, "gamma": 104.03}, "sites": [["Sc", "2i", 0.2302, 0.3001, 0.0223], ["Mg", "2i", 0.3754, 0.3507, 0.641], ["Mg", "2i", 0.3886, 0.8496, 0.6415], ["In", "2i", 0.0703, 0.0115, 0.312], ["In", "2i", 0.0713, 0.5229, 0.3149], ["In", "2i", 0.3095, 0.8044, 0.0237]], "relaxed_in": "r²SCAN", "starting_structure": "a calculated one from the Alexandria database"}, "ground_state": {"method": "r²SCAN", "program": "dft", "energy_above_hull_meV_per_atom": 87, "magnetic_order": "none"}, "notes_on_the_results": {"notes": ["By Löwdin's projections, In1's p orbital along the axis of Vzz holds 0.78 electrons, and the two across it 0.94 each on average; In2's p orbital along the axis of Vzz holds 0.79 electrons, and the two across it 0.92 each on average; In3's p orbital along the axis of Vzz holds 0.76 electrons, and the two across it 0.88 each on average. These counts move charge from anions to cations, so they compare only between sites with like neighbours, and to about 0.03 electron. In our tests an imbalance of under 0.2 electron followed the gradient poorly.", "At Sc, Mg1 and Mg2, a coarser mesh of k-points may change the gradient by up to a quarter, or by 0.04 × 10²¹ V/m² where it is small.", "Where the asymmetry is near 1, Vzz's sign and axis say little."]}, "run_times": {"this_property": ["r²SCAN single point with electric field gradients, 2 runs (12 atoms): 19 s (336 k-points) and 50 s (770 k-points) on 16 vCPUs (Intel Xeon).", "r²SCAN single point (12 atoms, 336 k-points): 25 s on 16 vCPUs (Intel Xeon).", "Together these used 25 vCPU-minutes."]}}